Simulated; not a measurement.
{"formula": "CuCrHfS4", "space_group": "P2", "property": "altermagnetism and spin splitting", "method": {"name": "r²SCAN", "program": "dft", "known_error": "Its classing of a given order agreed with a second analysis for all 137 antiferromagnets in our tests, so it is as sure as the calculated order and structure."}, "notes": ["The values leave out spin–orbit coupling.", "The remaining notes are on the crystal's structure and ground state.", "r²SCAN can choose the wrong magnetic order, or give one to a crystal that really has none."], "caution": "The crystal's structure or ground state is in some doubt; see the notes after the results.", "values": {"is_altermagnet": false, "largest_spin_moment_within_a_sphere_μB": 2.78}, "structure": {"cell": {"a": 5.971, "b": 7.187, "c": 6.088, "beta": 97.26}, "sites": [["Cu", "1a", 0, 0, 0], ["Cu", "1a", 0, 0.4553, 0], ["Cr", "1c", 0.5, 0.3846, 0], ["Cr", "1d", 0.5, 0.1292, 0.5], ["Hf", "1c", 0.5, -0.104, 0], ["Hf", "1d", 0.5, 0.6221, 0.5], ["S", "2e", 0.2571, 0.6276, 0.8135], ["S", "2e", 0.2572, -0.11, 0.3111], ["S", "2e", 0.264, 0.1466, 0.8], ["S", "2e", 0.2699, 0.3726, 0.2981]], "relaxed_in": "r²SCAN", "starting_structure": "a calculated one from the Materials Project"}, "ground_state": {"method": "r²SCAN", "program": "dft", "energy_above_hull_meV_per_atom": 81, "magnetic_order": "antiferromagnetic"}, "notes_on_the_results": {"notes": ["In the calculated order, spins are parallel out to 6.09 Å, and opposed in all of the Cr1–Cr2 pairs at 6.16 Å and in none at 6.61 Å. An element's sites are numbered as they come in the structure. The real crystal's pattern can be another.", "It isn't an altermagnet, since a translation takes one spin's atoms to the other's, which makes the two spins' bands the same at every k-point. None of the orders that were searched is one.", "The remaining notes are on the crystal's structure and ground state.", "The crystal's relaxation moved far from the starting structure.", "The crystal lies 81 meV per atom above another structure of this formula, one from the Materials Project in space group Imma.", "Without a U, the gap in r²SCAN of a compound with moments on an open d shell can be several times too narrow."]}}